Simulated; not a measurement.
{"formula": "Ba3CdU2S9", "space_group": "P-3m1", "property": "effective masses", "method": {"name": "r²SCAN+rVV10 without spin–orbit coupling or phonons, as the bare bands' conductivity masses, averaged over each edge's carriers at 300 K", "program": "The DFT code and BoltzTraP2 26.3.1"}, "notes": ["A carrier's mass is the harmonic mean over directions.", "The distance to the next band is the least at one k-point, among the states within 0.1 eV of the edge.", "The moments are held in their order, which a real crystal may have lost at 300 K. Another order, even of nearly the same energy, can halve or double a heavy mass.", "Values are capped at 50 mₑ. A heavier mass is only rough, and the interpolation's noise can make it far too light.", "In reality an actinide's 5f bands are much changed by spin–orbit coupling and by correlation, which are left out, so the figures for any edge that is made of them are only a rough guide.", "The remaining notes are on the crystal's structure and ground state.", "A partly filled 5f shell has several states in r²SCAN, and a calculation can end in one that is up to 0.1 eV per atom above the lowest, with another gap and another ranking of the magnetic orders.", "The ground state's moments on uranium are the spins alone, without the orbital moments that spin–orbit coupling brings. The real moments on uranium, and their order, may be quite different, or they may vanish.", "r²SCAN puts the filled 5f levels of uranium too high and the empty ones too low, so the real gap may be much wider than r²SCAN's.", "With spin–orbit coupling a gap in r²SCAN+rVV10 is usually too narrow, so it needn't be nearer the real one than the gap without.", "r²SCAN+rVV10 can choose the wrong magnetic order, or give one to a crystal that really has none."], "caution": "Some of these results are doubtful; see the notes after them.", "values": {"electron_mass_mₑ": 3.3, "electron_masses_by_direction_mₑ": {"in the ab plane": 2.4, "along c": 13}, "electron_density_of_states_mass_mₑ": 3.0, "effective_density_of_conduction_states_at_300_K_per_cm3": 1.3e+20, "conduction_bottom_at": "Γ", "distance_to_the_next_conduction_band_of_its_spin_eV": 0.21, "hole_mass_mₑ": "over 50", "hole_masses_by_direction_mₑ": {"in the ab plane": "over 50", "along c": "over 50"}, "hole_density_of_states_mass_mₑ": 29, "effective_density_of_valence_states_at_300_K_per_cm3": 3.9e+21, "valence_top_at": "K", "distance_to_the_next_valence_band_of_its_spin_eV": 0.17}, "structure": {"cell": {"a": 7.249, "c": 8.949}, "sites": [["Ba", "1a", 0, 0, 0], ["Ba", "2d", "1/3", "2/3", 0.3487], ["Cd", "1b", 0, 0, 0.5], ["U", "2d", "1/3", "2/3", 0.8259], ["S", "3e", 0.5, 0, 0], ["S", "6i", 0.1669, 0.8331, 0.6693]], "relaxed_in": "r²SCAN+rVV10", "starting_structure": "a calculated one from the Alexandria database"}, "ground_state": {"method": "r²SCAN+rVV10", "program": "dft", "energy_above_hull_meV_per_atom": 29, "magnetic_order": "antiferromagnetic"}, "notes_on_the_results": {"notes": ["The valence band comes within 0.02 eV of its top at Γ too.", "Holes, whose edge lies at K: 2200 mₑ in the ab plane and 380 along c, with a harmonic mean of 840. Their band comes within 0.02 eV of that edge at Γ, where the gap counts as direct. Their density-of-states mass, with all bands and valleys, is 29.1 mₑ. At the edge's own wavevector, the next band of its spin lies 0.59 eV lower. Among the states within 0.1 eV of the edge, that vertical distance falls to about 0.17 eV.", "HSE06 puts the valence top at A, so the holes' masses may differ from these.", "The gap of these bands, 1.16 eV, is well under HSE06's, 1.97, so their edges may be other states than the real ones, or have other shapes."], "on_the_method": {"known_error": "We have no test on magnets or on bands as narrow as its electrons' and holes', whose masses depend strongly on the functional, and whose real carriers often hop as small polarons."}}, "run_times": {"this_property": ["r²SCAN+rVV10 single point with band energies, 5 runs (15 atoms, 5×5×5 k-mesh, spin-polarised): from 43 s (bands at 24 k-points) to 2.6 min (bands at 320 k-points) on 16 vCPUs, summing to 7.9 min.", "BoltzTraP2, band interpolation and Boltzmann transport (15 atoms, 14 bands, 222 irreducible k-points): 4 s on 4 vCPUs (AMD EPYC).", "Together these used 2.1 vCPU-hours."]}}